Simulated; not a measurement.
{"title": "Electromigration barriers: the Si adatom on NbSi2(10-11)", "crystal": {"formula": "NbSi2", "structure": "C40", "space group": "P6_222 (180)", "r²SCAN conventional cell's edges in Å, and its angles": [4.794, 4.794, 6.582, 90.0, 90.0, 120.0]}, "face": "A bare cut whose top atoms have shifted to the lowest form that was found within its own cell. The learned potentials PET-MAD and PET-OMat searched each of this plane's 6 cuts for such forms, and DFT relaxed their lowest few. Such a form can have a whole layer shifted, or atoms exchanged. Another cut was the lowest before that search, but in deeper slabs this form lies 0.12 J/m² (about 6% of the plane's surface energy) under it in r²SCAN. The lower one is richer in Si, so their order is that for a stoichiometric bulk's chemical potentials at 300 °C, and can reverse in a bulk that is short of Si. There was no search for a wider reconstruction. It has Si outermost. Of the 5 densest lattice planes that were compared, this had the lowest r²SCAN surface energy, as the mean of an ideal cut's two sides. Those cuts are all between whole layers. A face with only part of its top layer wasn't among them, and can be lower.", "method": "Plane-wave PAW DFT, in a periodic slab of 72 atoms, 8.9 Å thick, with its lowest layers held, about 15 Å of vacuum and a dipole correction, at the perfect crystal's lattice at 0 K, with no spin–orbit coupling or zero-point energy. The learned potential PET-MAD proposed the starting structures, and gives none of the values. Structures and vibrations are r²SCAN's, without spin, with 0.25 eV of Gaussian smearing and k-points about 0.26 Å⁻¹ apart. Energies are single points on an interpolated mesh that is twice as fine, extrapolated from 0.15 eV of smearing to none, each with a search for lower electronic and magnetic states at 0.30 Å⁻¹. PBEsol and RPBE take those structures, scaled to their own volumes of the crystal. The smooth cutoff's middle is 360 eV in r²SCAN and 360 eV in the others. The vibrations of form 2, form 3, form 4, the saddle of hop 2, the saddle of hop 4 and the saddle of hop 6 were run separately, in 18 minutes on an H100, and aren't among its listed runs.", "lab_check": "This method missed its lab check. The main method differed from 11 measured barriers of a metal's own adatom, on faces of Al, Cu, Ir, Rh and W, by 22% on average (9 too high), and gave no value for 1 more. Our limit for passing is 20%. Vacancies, formation energies and compounds' faces are unchecked.", "our_tests": "In r²SCAN, on pure metals, larger slabs moved 47 defects' easiest barriers on average by 5% of their mean size (0.29 eV at most, and 8 by over 10%), their formation energies by 10% (0.22 eV, and 22), and 39 activation energies by 4% (0.28 eV, and 7). Denser k-points moved barriers and activation energies by under 1% on average, and δD's prefactor by up to twofold. Compounds' faces weren't tested so. A search can miss a lower form or route. ", "about": "As this defect travels it carries 1 Si atom with it. A migration barrier is the highest saddle of the lowest route found on which the defect advances without end, over the lowest form that has the same atoms, which needn't lie on that route. How much it carries depends on its number too, so the activation energy adds its formation energy, with atoms taken from or given to the bulk. That is an effective energy at 300 °C, with the chemical potentials that the bulk's single defects set at the exact composition. δD is its number per area in equilibrium, with its vibrations' entropy, times its diffusion coefficient and an atom's volume, on a terrace with no steps or thermal expansion. Neither δD nor the activation energy is given where it forms for under 0.15 eV in this slab, since a face with so cheap a defect wouldn't stay in this form. Rates are from classical harmonic transition-state theory, with the forms in equilibrium with each other, and are poor for barriers under about 0.15 eV. All methods use r²SCAN's vibrations of all the free atoms, in which any mode under 1.0 THz counts as that, but for a saddle's unstable one. Diffusion is that of a walk on the listed hops. A hop with no prefactor of its own takes that of r²SCAN's limiting one, and a form with no vibrations of its own takes the entropy of r²SCAN's lowest. The walk's count of parallel paths can be threefold off. The temperatures stand for a working chip, an accelerated test and the hottest step in making its wiring, at zero pressure. The current's force isn't calculated here. Lengths are in Å, volumes in Å³, charges in e and moments in μB. Directions have three indices. Bader charges are rough, and are left out where the program found their basins unstable.", "search": {"about": "The potential tried the extra atom's hops, alone and in exchange with a neighbour. The defect could have at most two further misplaced atoms or empty sites, within about 5 Å, and no deeper than 1.6 Å. That width left out its displaced neighbours. It sought no saddle over 7 eV. r²SCAN screened the likely hops by single points, and refined the lowest routes by climbing-image elastic bands.", "on the potential": {"forms": 14, "elastic bands": 445}, "in r²SCAN": {"single points": 37, "relaxations": 7, "elastic bands": 10}}, "effective formation energy of its lowest form, eV": {"PBEsol": -0.03, "RPBE": -0.09}, "supercell": [[7.1914, 7.782, 0.0], [-7.1914, 7.782, 0.0], [0.0, 0.0, 24.0]], "top layers of the clean face, in r²SCAN": {"Si": {"mean Bader charge": -0.22}}, "forms, with energies over each method's lowest": [{"form": 1, "energy, eV": {"r²SCAN": 0.0, "PBEsol": 0.1, "RPBE": 0.09}, "in r²SCAN": {"parts": [{"part": "Si adatom", "height over the top": -0.32, "straight beneath": "no atom", "neighbours": {"Si": "1 at 2.32, 1 at 2.33, 1 at 2.44, 1 at 2.60", "Nb": "1 at 2.75, 1 at 2.95"}, "Bader charge": -0.15}], "dumbbell": "Si and Si share Si's site, 2.33 Å apart.", "other atoms far off any site, with that distance": [["Si", 1.59], ["Si", 0.82]], "structure": {"elements, in order": "Si21Nb12Si31Nb9", "positions": [[-5.9341, 7.5649, 6.5287], [2.3971, 12.438, 7.0279], [-3.6544, 6.8627, 7.6419], [1.1398, 9.4205, 7.6992], [0.0, 11.6272, 8.3132], [-1.1398, 8.7183, 8.8124], [-3.537, 5.3497, 10.0403], [3.6544, 7.5649, 6.5287], [-2.3972, 12.438, 7.0279], [5.9341, 6.8627, 7.6419], [-3.6545, 9.4205, 7.6992], [2.3971, 3.8452, 8.3132], [-5.9341, 8.7183, 8.8124], [-1.1399, 13.1317, 10.0403], [-1.1398, 7.5649, 6.5287], [0.0, 4.656, 7.0279], [1.1399, 6.8627, 7.6419], [-1.2573, 1.6385, 7.6992], [-2.3971, 3.8452, 8.3132], [3.6544, 8.7183, 8.8124], [1.2573, 5.3497, 10.0403], [-1.1985, 10.177, 6.5], [1.1986, 13.8882, 8.8411], [2.3971, 10.925, 9.4264], [1.1986, 7.9618, 10.0116], [1.1986, 2.395, 6.5], [3.5957, 6.1062, 8.8411], [-2.3972, 10.925, 9.4264], [-3.5957, 7.9618, 10.0116], [3.5957, 10.177, 6.5], [-1.1985, 6.1062, 8.8411], [0.0, 3.143, 9.4264], [5.9928, 7.9618, 10.0116], [-0.0018, 10.2245, 10.4908], [1.1392, 12.456, 11.1337], [-6.0339, 7.1813, 11.2334], [2.4489, 9.3869, 11.8553], [-3.5348, 6.5288, 12.2218], [1.1714, 10.9315, 13.2118], [2.3761, 8.0186, 14.0173], [-1.2118, 10.4289, 14.7731], [-3.5772, 9.67, 15.4849], [-4.7875, 10.2319, 10.5018], [3.5539, 4.6561, 11.1467], [3.5433, 7.1713, 11.2299], [-2.4336, 9.4288, 11.8226], [-1.1732, 14.2675, 12.4107], [-3.5389, 10.9999, 13.4601], [-2.3368, 8.1346, 14.0498], [1.113, 2.6509, 14.7481], [-1.1864, 12.9433, 14.653], [-1.0748, 1.7975, 15.4044], [4.779, 10.2438, 10.5209], [-1.2489, 4.6754, 11.1692], [-1.2527, 7.1973, 11.2191], [0.0483, 1.5859, 11.7811], [1.2233, 6.4973, 12.4399], [-1.0314, 3.119, 13.2861], [0.0214, 0.1918, 13.979], [2.3663, 11.5568, 15.0938], [1.2641, 5.1662, 14.6784], [1.0589, 9.5279, 15.42], [-2.492, 3.7241, 15.0251], [-3.6313, 6.0122, 14.5347], [-1.1891, 11.6466, 12.3059], [-0.0292, 8.7479, 12.8955], [1.2209, 13.5122, 13.5343], [1.2481, 3.8687, 12.3214], [-4.7998, 8.7668, 12.9832], [3.6123, 5.754, 13.4961], [-3.5708, 3.9142, 12.425], [4.8198, 8.7213, 12.9205], [-1.2121, 5.7192, 13.5885]]}}}, {"form": 2, "energy, eV": {"r²SCAN": 0.03, "PBEsol": 0.0, "RPBE": 0.0}, "in r²SCAN": {"parts": [{"part": "Si adatom", "height over the top": -0.14, "straight beneath": "no atom", "neighbours": {"Si": "1 at 2.31, 1 at 2.37, 1 at 2.46, 1 at 2.59", "Nb": "1 at 2.76"}}], "other atoms far off any site, with that distance": [["Si", 0.66]], "its vibrations' entropy over form 1's, in k": 0.9, "its share of these defects at 300 °C": 0.46}}, {"form": 3, "energy, eV": {"r²SCAN": 0.17, "PBEsol": 0.08, "RPBE": 0.1}, "in r²SCAN": {"parts": [{"part": "Si adatom", "height over the top": -0.13, "straight beneath": "Si, 7.0 down", "neighbours": {"Si": "1 at 2.35, 1 at 2.38, 1 at 2.48, 1 at 2.63", "Nb": "1 at 2.68"}}], "other atoms far off any site, with that distance": [["Si", 0.77]], "its vibrations' entropy over form 1's, in k": 2.0, "its share of these defects at 300 °C": 0.07}}, {"form": 4, "energy, eV": {"r²SCAN": 0.22, "PBEsol": 0.02, "RPBE": 0.1}, "in r²SCAN": {"parts": [{"part": "Si adatom", "straight beneath": "no atom", "neighbours": {"Si": "1 at 2.36, 1 at 2.60, 1 at 2.82, 1 at 2.83", "Nb": "1 at 2.54, 1 at 2.75"}}], "its vibrations' entropy over form 1's, in k": 3.6, "its share of these defects at 300 °C": 0.14}}, {"form": 5, "energy, eV": {"r²SCAN": 0.44, "PBEsol": 0.42, "RPBE": 0.38}, "in r²SCAN": {"parts": [{"part": "Si adatom", "height over the top": -0.38, "straight beneath": "no atom", "neighbours": {"Si": "1 at 2.33, 1 at 2.43, 1 at 2.76", "Nb": "1 at 2.74, 1 at 2.78"}}], "other atoms far off any site, with that distance": [["Si", 1.87]]}}], "hops, with energies likewise": [{"hop": 1, "from form": 1, "to form": 2, "moves": ["Si goes 1.46 Å, from off the sites to Si's site"], "saddle, eV": {"r²SCAN": 0.13, "PBEsol": 0.18, "RPBE": 0.17}}, {"hop": 2, "from form": 2, "to form": 5, "moves": ["Si goes 1.47 Å, from Si's site to off the sites"], "saddle, eV": {"r²SCAN": 0.48, "PBEsol": 0.44, "RPBE": 0.42}, "r²SCAN Vineyard prefactor from form 1, THz": 21.0}, {"hop": 3, "from form": 3, "to form": 4, "moves": ["Si goes 1.77 Å, from Si's site to off the sites", "Si goes 1.54 Å, from off the sites to Si's site"], "saddle, eV": {"r²SCAN": 0.52, "PBEsol": 0.34, "RPBE": 0.39}}, {"hop": 4, "from form": 3, "to form": 1, "moves": ["Si goes 1.7 Å, from Si's site to off the sites"], "saddle, eV": {"r²SCAN": 0.5, "PBEsol": 0.46, "RPBE": 0.46}, "r²SCAN Vineyard prefactor from form 1, THz": 12.0}, {"hop": 5, "from form": 3, "to form": 2, "moves": ["Si goes 2.21 Å"], "saddle, eV": {"r²SCAN": 0.58, "PBEsol": 0.35, "RPBE": 0.37}, "r²SCAN Vineyard prefactor from form 1, THz": 110.0}, {"hop": 6, "from form": 4, "to form": 5, "moves": ["Si goes 2.04 Å, from Si's site to off the sites"], "saddle, eV": {"r²SCAN": 0.76, "PBEsol": 0.56, "RPBE": 0.6}, "r²SCAN Vineyard prefactor from form 1, THz": 220.0}, {"hop": 7, "from form": 4, "to form": 3, "moves": ["Si goes 2.64 Å, from off the sites to Si's site", "Si goes 2.37 Å, from Si's site to Si's site", "Si goes 1.7 Å, from Si's site to off the sites"], "saddle, eV": {"r²SCAN": 0.8, "PBEsol": 0.79, "RPBE": 0.74}, "r²SCAN Vineyard prefactor from form 1, THz": 41.0}, {"hop": 8, "from form": 4, "to form": 2, "moves": ["Si goes 3.13 Å, from off the sites to Si's site", "Si goes 1.84 Å, from Si's site to off the sites"], "saddle, eV": {"r²SCAN": 0.79, "PBEsol": 0.79, "RPBE": 0.68}, "r²SCAN Vineyard prefactor from form 1, THz": 38.0}], "directions": {"along [010]": {"the hops in one period of r²SCAN's route, each in some orientation and sense": [5, 1, 4], "limiting hop": {"r²SCAN": 5, "PBEsol": 4, "RPBE": 4}, "migration barrier, eV": {"r²SCAN": 0.58, "PBEsol": 0.46, "RPBE": 0.46, "spread": "0.12 eV, or 25% of their mean size"}, "rates": {"r²SCAN unstable mode, i THz": 1.8, "r²SCAN Vineyard prefactor from form 1, in the fixed cell, THz": 110.0, "prefactor in a method with another limiting hop or lowest form, from r²SCAN's vibrations of those, as used, THz": {"PBEsol": 4.6, "RPBE": 4.6}, "log10 of the passages over one such saddle each way, per second, over the number of defects in the lowest form": {"100 °C": {"r²SCAN": 6.2, "PBEsol": 6.5, "RPBE": 6.5, "spread": 0.3}, "300 °C": {"r²SCAN": 8.9, "PBEsol": 8.6, "RPBE": 8.6, "spread": 0.3}, "400 °C": {"r²SCAN": 9.7, "PBEsol": 9.2, "RPBE": 9.2, "spread": 0.5}}}, "log10 of the defect's own diffusion coefficient at 300 °C, in cm²/s": {"r²SCAN": -6.6, "PBEsol": -6.7, "RPBE": -6.3}, "limiting saddle, in r²SCAN": {"moving atoms": [{"element": "Si", "off the straight line": 0.55, "neighbours": {"Si": "1 at 2.47, 1 at 2.57, 1 at 2.67, 1 at 2.83, 1 at 3.00", "Nb": "1 at 2.67"}, "Bader charge": 0.05}], "structure": {"elements, in order": "Si21Nb12Si31Nb9", "positions": [[-5.9341, 7.5649, 6.5287], [2.3971, 12.438, 7.0279], [-3.6544, 6.8627, 7.6419], [1.1398, 9.4205, 7.6992], [0.0, 11.6272, 8.3132], [-1.1398, 8.7183, 8.8124], [-3.537, 5.3497, 10.0403], [3.6544, 7.5649, 6.5287], [-2.3972, 12.438, 7.0279], [5.9341, 6.8627, 7.6419], [-3.6545, 9.4205, 7.6992], [2.3971, 3.8452, 8.3132], [-5.9341, 8.7183, 8.8124], [-1.1399, 13.1317, 10.0403], [-1.1398, 7.5649, 6.5287], [0.0, 4.656, 7.0279], [1.1399, 6.8627, 7.6419], [-1.2573, 1.6385, 7.6992], [-2.3971, 3.8452, 8.3132], [3.6544, 8.7183, 8.8124], [1.2573, 5.3497, 10.0403], [-1.1985, 10.177, 6.5], [1.1986, 13.8882, 8.8411], [2.3971, 10.925, 9.4264], [1.1986, 7.9618, 10.0116], [1.1986, 2.395, 6.5], [3.5957, 6.1062, 8.8411], [-2.3972, 10.925, 9.4264], [-3.5957, 7.9618, 10.0116], [3.5957, 10.177, 6.5], [-1.1985, 6.1062, 8.8411], [0.0, 3.143, 9.4264], [5.9928, 7.9618, 10.0116], [0.0018, 10.2286, 10.5029], [1.1481, 12.4327, 11.1569], [-6.0513, 7.1751, 11.2393], [2.3739, 9.4015, 11.852], [-3.571, 6.4942, 12.4384], [1.2425, 10.9771, 13.427], [2.3653, 8.0021, 14.0492], [-1.2351, 10.4428, 14.7502], [-3.6037, 9.5998, 15.4317], [-4.7925, 10.2304, 10.4981], [3.5541, 4.6591, 11.1595], [3.534, 7.1857, 11.2451], [-2.4142, 9.4084, 11.8387], [-1.1888, 14.2694, 12.4334], [-3.5158, 10.9804, 13.4283], [-2.4064, 8.0226, 14.0381], [1.2083, 2.5784, 14.7084], [-1.1738, 12.9524, 14.6662], [-1.2264, 1.7966, 15.4245], [4.7958, 10.2268, 10.5116], [-1.2511, 4.6623, 11.1473], [-1.2603, 7.2027, 11.2191], [-0.0043, 1.6138, 11.8203], [1.2077, 6.4955, 12.4234], [-1.1474, 3.1962, 13.3877], [0.0487, 0.2333, 14.0148], [3.4406, 10.4373, 14.7008], [1.2485, 5.0686, 14.6879], [1.1728, 9.5916, 15.4431], [-1.0657, 4.2423, 15.7336], [-3.5611, 5.1112, 14.7221], [-1.1674, 11.6437, 12.312], [-0.0284, 8.7677, 12.9457], [1.2121, 13.5216, 13.5068], [1.2268, 3.8592, 12.3192], [-4.8008, 8.768, 12.9249], [3.5903, 5.7433, 13.5273], [-3.5718, 3.8712, 12.3119], [4.7728, 8.7632, 12.9857], [-1.1823, 5.7342, 13.5239]]}}}, "across [010]": {"the hops in one period of r²SCAN's route, each in some orientation and sense": [8, 5, 3], "limiting hop": {"r²SCAN": 8, "PBEsol": 7, "RPBE": 8}, "migration barrier, eV": {"r²SCAN": 0.79, "PBEsol": 0.79, "RPBE": 0.68, "spread": "0.12 eV, or 15% of their mean size"}, "rates": {"r²SCAN unstable mode, i THz": 1.6, "r²SCAN Vineyard prefactor from form 1, in the fixed cell, THz": 38.0, "prefactor in a method with another limiting hop or lowest form, from r²SCAN's vibrations of those, as used, THz": {"PBEsol": 16.0, "RPBE": 15.0}, "log10 of the passages over one such saddle each way, per second, over the number of defects in the lowest form": {"100 °C": {"r²SCAN": 2.9, "PBEsol": 2.5, "RPBE": 4.0, "spread": 1.5}, "300 °C": {"r²SCAN": 6.6, "PBEsol": 6.3, "RPBE": 7.2, "spread": 0.9}, "400 °C": {"r²SCAN": 7.6, "PBEsol": 7.3, "RPBE": 8.1, "spread": 0.8}}}, "log10 of the defect's own diffusion coefficient at 300 °C, in cm²/s": {"r²SCAN": -7.8, "PBEsol": -8.7, "RPBE": -7.4}, "limiting saddle, in r²SCAN": {"moving atoms": [{"element": "Si", "off the straight line": 0.98, "neighbours": {"Si": "1 at 2.39, 1 at 2.41, 1 at 2.49, 1 at 2.93", "Nb": "1 at 2.97"}, "Bader charge": 0.07}, {"element": "Si", "off the straight line": 0.12, "neighbours": {"Si": "2 at 2.36, 1 at 2.41, 1 at 2.50", "Nb": "1 at 2.80"}, "Bader charge": -0.27}], "structure": {"elements, in order": "Si21Nb12Si31Nb9", "positions": [[-5.9341, 7.5649, 6.5287], [2.3971, 12.438, 7.0279], [-3.6544, 6.8627, 7.6419], [1.1398, 9.4205, 7.6992], [0.0, 11.6272, 8.3132], [-1.1398, 8.7183, 8.8124], [-3.537, 5.3497, 10.0403], [3.6544, 7.5649, 6.5287], [-2.3972, 12.438, 7.0279], [5.9341, 6.8627, 7.6419], [-3.6545, 9.4205, 7.6992], [2.3971, 3.8452, 8.3132], [-5.9341, 8.7183, 8.8124], [-1.1399, 13.1317, 10.0403], [-1.1398, 7.5649, 6.5287], [0.0, 4.656, 7.0279], [1.1399, 6.8627, 7.6419], [-1.2573, 1.6385, 7.6992], [-2.3971, 3.8452, 8.3132], [3.6544, 8.7183, 8.8124], [1.2573, 5.3497, 10.0403], [-1.1985, 10.177, 6.5], [1.1986, 13.8882, 8.8411], [2.3971, 10.925, 9.4264], [1.1986, 7.9618, 10.0116], [1.1986, 2.395, 6.5], [3.5957, 6.1062, 8.8411], [-2.3972, 10.925, 9.4264], [-3.5957, 7.9618, 10.0116], [3.5957, 10.177, 6.5], [-1.1985, 6.1062, 8.8411], [0.0, 3.143, 9.4264], [5.9928, 7.9618, 10.0116], [-0.0035, 10.2319, 10.5082], [1.1368, 12.4327, 11.1461], [-6.0335, 7.1767, 11.2496], [2.376, 9.4194, 11.8216], [-3.5664, 6.5072, 12.4221], [1.2459, 10.9814, 13.4137], [2.38, 8.0362, 14.0142], [-1.1037, 10.4262, 14.779], [-3.5657, 5.1844, 14.6422], [-3.4487, 9.504, 15.3675], [-4.7981, 10.2385, 10.5195], [3.5515, 4.6438, 11.162], [3.5312, 7.179, 11.2216], [-2.4362, 9.4187, 11.8652], [-1.1607, 14.2691, 12.399], [-3.6066, 10.9918, 13.4877], [-2.3199, 7.9565, 14.0348], [0.3597, 3.4199, 14.9894], [-1.1523, 12.9608, 14.6632], [-1.4723, 1.773, 15.4111], [4.7948, 10.2287, 10.4978], [-1.2479, 4.6719, 11.1423], [-1.2644, 7.1963, 11.2329], [0.0261, 1.5993, 11.8503], [1.2249, 6.5159, 12.3379], [-1.2249, 3.154, 13.2537], [0.0034, 0.2151, 14.0494], [3.4775, 10.4497, 14.709], [1.254, 5.5664, 14.6275], [1.2122, 9.598, 15.4412], [1.4102, 1.3849, 15.7454], [-1.1858, 11.6416, 12.3266], [-0.0113, 8.772, 12.9234], [1.2203, 13.5157, 13.5083], [1.221, 3.8851, 12.3666], [-4.7988, 8.7598, 12.9754], [3.6216, 5.7646, 13.4982], [-3.5919, 3.8736, 12.2954], [4.7574, 8.7378, 12.9539], [-1.1606, 5.7204, 13.5307]]}}}}, "for reference, copper's adatom on (111), calculated alike": {"migration barrier, eV": {"r²SCAN": 0.05, "PBEsol": 0.05, "RPBE": 0.05}, "activation energy, with its formation, eV": {"r²SCAN": 0.94, "PBEsol": 0.99, "RPBE": 0.75}}, "doubts": ["Some of these results are doubtful; see the notes after them."], "notes_on_the_results": {"doubts": ["In r²SCAN the Si adatom on (10-11) forms for under 0.15 eV, so in equilibrium this face wouldn't stay in this form."]}, "run_times": ["r²SCAN relaxation of the crystal, and its stresses in each functional, in the DFT code (9 atoms): 58 s on 16 vCPUs (AMD EPYC).", "r²SCAN relaxation of the clean face in the DFT code (24 atoms): 16 s on 16 vCPUs (Intel Xeon).", "r²SCAN relaxation, 8 runs (72 to 73 atoms): 26 to 304 s each on 16 vCPUs (AMD EPYC, Intel Xeon).", "r²SCAN single point, with a search for lower electronic states, in the DFT code, 14 runs (72 to 73 atoms): 148 to 676 s each on 16 vCPUs (AMD EPYC, Intel Xeon).", "PBEsol single point, with a search for lower electronic states, in the DFT code, 14 runs (72 to 73 atoms): 69 to 184 s each on 16 vCPUs (AMD EPYC, Intel Xeon).", "RPBE single point, with a search for lower electronic states, in the DFT code, 14 runs (72 to 73 atoms): 76 to 218 s each on 16 vCPUs (AMD EPYC, Intel Xeon).", "r²SCAN vibrations in the DFT code (72 atoms): 1,454 s on 16 vCPUs (Intel Xeon).", "search for forms and paths on a learned potential (73 atoms): 1,918 s on 16 vCPUs (AMD EPYC).", "r²SCAN single points on proposed structures in the DFT code, 7 runs (73 atoms): 15 to 216 s each on 16 vCPUs (AMD EPYC, Intel Xeon).", "r²SCAN climbing-image elastic band in the DFT code, 8 runs (73 atoms): 127 to 845 s each on 16 vCPUs (AMD EPYC, Intel Xeon).", "r²SCAN climbing-image elastic band in the DFT code, 2 runs (73 atoms): 24 to 29 s each on one H100.", "r²SCAN vibrations, for some of the atoms, in the DFT code, 2 runs (73 atoms): 49 to 61 s each on one H100.", "r²SCAN vibrations, for some of the atoms, in the DFT code, 10 runs (73 atoms): 1,009 to 2,860 s each on 16 vCPUs (AMD EPYC, Intel Xeon)."]}